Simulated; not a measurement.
{"formula": "Ba3(PSe4)(PO4)", "space_group": "P-1", "property": "band gap under pressure", "method": {"name": "r²SCAN, from cells of slightly less and more volume with the shape and atoms relaxed, at 0 K", "program": "dft", "known_error": "In our tests of r²SCAN on nine mostly stiff crystals without moments, the gap's dE/d ln V was on average 1.0 eV from the measured one and its dE/dP 7 meV per GPa, though a soft crystal's error per GPa can be many times that."}, "notes": ["The remaining notes are on the crystal's structure and ground state.", "The gap in r²SCAN is typically 20 to 30% too narrow, by our tests."], "caution": "Some of these results are doubtful; see the notes after them.", "values": {"gap_slope_with_pressure_meV_per_GPa": null, "gap_slope_with_log_volume_eV": null, "least_direct_gap_slope_with_log_volume_eV": null, "hydrostatic_bulk_modulus_GPa": 34.8}, "structure": {"cell": {"a": 6.838, "b": 7.162, "c": 12.753, "alpha": 82.3, "beta": 78.69, "gamma": 80.84}, "sites": [["Ba", "2i", 0.0407, 0.1851, 0.3512], ["Ba", "2i", 0.291, 0.7293, 0.113], ["Ba", "2i", 0.3534, 0.3171, 0.623], ["P", "2i", 0.1395, 0.6953, 0.3858], ["P", "2i", 0.394, 0.803, 0.8076], ["O", "2i", 0.0474, 0.1729, 0.5625], ["O", "2i", 0.0697, 0.5597, 0.3208], ["O", "2i", 0.254, 0.5946, 0.4744], ["O", "2i", 0.2801, 0.8203, 0.3054], ["Se", "2i", 0.2002, 0.0564, 0.8661], ["Se", "2i", 0.2458, 0.5465, 0.8578], ["Se", "2i", 0.3416, 0.2342, 0.1121], ["Se", "2i", 0.466, 0.8367, 0.6305]], "relaxed_in": "r²SCAN", "starting_structure": "a calculated one from the Materials Project"}, "ground_state": {"method": "r²SCAN", "program": "dft", "energy_above_hull_meV_per_atom": 0, "band_gap_eV": 1.76, "magnetic_order": "none"}, "notes_on_the_results": {"notes": ["With 2% less and more volume (steps of 0.02 in ln V), and the shape and atoms relaxed, the pressure changes by +0.74 and −0.65 GPa, which is a bulk modulus of 34.8 GPa. Each 1% of volume changes a by 0.28%, b by 0.37% and c by 0.42%, and the angles too.", "The r²SCAN gap changes by −11 meV when squeezed and by +30 meV when stretched. Those make no single slope. The squeezed side alone gives a dE/d ln V of 0.55 eV and the stretched side 1.51, and neither counts as a result.", "The least direct gap changes by −12 meV when squeezed and by +31 meV when stretched. Those make no single slope. The squeezed side alone gives a dE/d ln V of 0.58 eV and the stretched side 1.53, and neither counts as a result."]}, "run_times": {"this_property": ["r²SCAN relaxation in a fixed cell, 11 runs (26 atoms, 72 k-points): from 52 s (4 steps) to 7.2 min (8 steps) on 16 vCPUs, summing to 21 min.", "r²SCAN single point with band energies, 3 runs (26 atoms): from 19 s to 22 s (both of those: 24 k-points, bands at 38 k-points) on 16 vCPUs (AMD EPYC), summing to 61 s.", "Together these used 5.9 vCPU-hours."]}}